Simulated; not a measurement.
{"formula": "Fe2Ni2Ir", "space_group": "C2/m", "property": "relaxed structure and formation energy", "method": {"name": "r²SCAN", "program": "dft", "known_error": "On magnetic metals in our tests, it missed measured formation enthalpies by 0.08 eV per atom and volumes by 2% on average. Its competing phases and elements may have used any of our builds. Put on one zero, their energies agreed within 0.13 meV per atom in nine of ten, but about one magnetic run in fifty ended in another state."}, "notes": ["A learned potential took the relaxation's first steps, and DFT finished it. No distortion of lower symmetry was looked for, except any that an order of spins or orbitals brings, so the crystal may be unstable against one.", "The values with spin–orbit coupling rest on a further run, with no atom moved and the spins started along c. All the others leave it out.", "The hull is built from a list of measured and predicted phases of these elements, in the same method. Most of those were relaxed by a learned potential and then loosely by DFT, which in a few left the potential's cell as it was.", "In our tests the cohesive energies of 22 transition metals missed by 0.4 eV per atom on average, and a compound carries its elements' errors in proportion.", "The states at the Fermi level are averaged over about 0.1 eV.", "The formation energy is relative to ferromagnetic bcc Fe, ferromagnetic fcc Ni and fcc Ir.", "Our list of phases has no other structure of this formula, so none was compared.", "r²SCAN puts the magnetic metals Cr, Fe and Co too low in energy beside many of their compounds, so one that has been made can seem unstable, most of all where that element is among its competing phases. In our tests, the formation energies of CoSb, Co₂P, Zr₂Co, HfCo₂, FeGe, FeSi and Cr₃Si lay about 0.1 to 0.2 eV per atom above measured ones, but those of Pt's alloys with Cr or Fe (CrPt₃, FePt, FePt₃ and Fe₃Pt) lay about as far below.", "The magnetic orders were compared without spin–orbit coupling, which is strong on Ir, and can change which is lowest.", "r²SCAN can give a metal moments that are too large, or that the real one lacks, and can choose the wrong order."], "structure": {"cell": {"a": 7.979, "b": 3.642, "c": 5.697, "beta": 133.29}, "sites": [["Fe", "4i", 0.4096, 0, 0.2119], ["Ni", "4i", 0.197, 0, 0.5945], ["Ir", "2a", 0, 0, 0]], "relaxed_in": "r²SCAN", "before_relaxation": {"source": "a calculated one from the Alexandria database", "space_group": "C2/m", "cell": {"a": 8.043, "b": 3.675, "c": 5.701, "beta": 133.84}, "sites": [["Fe", "4i", 0.4076, 0, 0.2105], ["Ni", "4i", 0.1967, 0, 0.597], ["Ir", "2a", 0, 0, 0]]}}, "values": {"formation_energy_eV_per_atom": -0.082, "energy_above_hull_meV_per_atom": 76, "cohesive_energy_eV_per_atom": 5.23, "band_gap_eV": 0.0, "states_at_fermi_level_per_eV_per_atom": 0.56, "unenhanced_sommerfeld_coefficient_mJ_per_K2_per_mol_of_atoms": 1.31, "density_g_per_cm3": 11.61, "volume_Å3_per_atom": 12.05, "magnetic_order": "ferromagnetic", "kind_of_order_is_decided_in_this_method": true, "net_moment_μB_per_formula_unit": 8.24, "formation_energy_with_spin_orbit_eV_per_atom": -0.083, "band_gap_with_spin_orbit_eV": 0.0, "states_at_fermi_level_with_spin_orbit_per_eV_per_atom": 0.59, "dimensions_of_bonding": 3, "is_polar": false, "nearest_neighbours_Å": {"Fe–Ni": 2.51, "Fe–Ir": 2.55}, "neighbours": {"Fe": "6 Ni at 2.51 to 2.66 Å, 3 Fe (1 at 2.52 and 2 at 2.68 Å) and 3 Ir (2 at 2.55 and 1 at 2.59 Å) [cuboctahedron]", "Ni": "6 Fe at 2.51 to 2.66 Å, 3 Ni (1 at 2.53 and 2 at 2.54 Å) and 3 Ir (1 at 2.58 and 2 at 2.62 Å) [cuboctahedron]", "Ir": "6 Fe (4 at 2.55 and 2 at 2.59 Å) and 6 Ni (2 at 2.58 and 4 at 2.62 Å) [cuboctahedron]"}, "shortest_distances_of_other_pairs_Å": {"Ir–Ir": 3.64}, "lowest_mixture_of_other_formulas": [{"formula": "FeNi3", "space_group": "Pm-3m", "share_of_atoms": 0.533, "formation_energy_eV_per_atom": -0.13, "structure_is_from": "the Materials Project"}, {"formula": "FeIr", "space_group": "Pm-3m", "share_of_atoms": 0.333, "formation_energy_eV_per_atom": -0.2, "structure_is_by_analogy": true}, {"formula": "Fe3Ir", "space_group": "P4/mmm", "share_of_atoms": 0.133, "formation_energy_eV_per_atom": -0.164, "structure_is_by_analogy": true}], "energy_above_that_mixture_meV_per_atom": 76}, "run_times": {"relaxation_and_ground_state": ["The learned potential PET-OMat, first guess at the structure, which DFT may not use (5 atoms): 10 s on 4 vCPUs (AMD EPYC).", "r²SCAN single point, 8 runs (5 atoms): from 10 s (160 k-points, spin-polarised) to 21 s (576 k-points, spin-polarised, light settings) on 4 vCPUs (AMD EPYC), summing to 1.9 min.", "r²SCAN single point, 14 runs (spin-polarised): from 6 s (10 atoms, 300 k-points, light settings) to 31 s (10 atoms, 800 k-points) on 16 vCPUs (AMD EPYC), summing to 3.3 min.", "r²SCAN relaxation, 5 runs (spin-polarised): from 12 s (5 atoms, 640 k-points, 6 steps) to 26 s (10 atoms, 320 k-points, 6 steps) on 16 vCPUs (AMD EPYC), summing to 98 s.", "r²SCAN single point with band energies, 2 runs (5 atoms, 1,512 k-points, bands at 469 k-points, spin-polarised): 17 to 23 s each on 16 vCPUs (AMD EPYC).", "r²SCAN single point with density of states (5 atoms, 320 k-points, 2,560-point k-mesh for the density of states, spin-polarised): 10 s on 16 vCPUs (AMD EPYC).", "r²SCAN+SOC single point with density of states (5 atoms, 320 k-points, 2,560-point k-mesh for the density of states): 34 s on 16 vCPUs (AMD EPYC).", "Together these used 1.8 vCPU-hours."]}}